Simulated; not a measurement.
{"material": "amorphous SiO₂/largely crystalline HfO₂ with an oxide layer of 50% Mg and 50% Sr", "family": "dipole layers between amorphous silica and largely crystalline hafnia", "design": {"dopant": "Mg", "codopant": "Sr", "share": 50}, "added_cations_1e14_per_cm2": {"Mg": 3.63, "Sr": 3.63}, "method": "Learned potentials made this structure. NEP89 quenched the two films, and PET-MAD relaxed them, and then, with every mass set to 25 u, melted the middle of the stack at 5000 K, held it at 3200 K for 4.5 ps, cooled it to 1400 K in 9 ps and then to 100 K, and relaxed it. r²SCAN at 500 eV (PAW, Γ point, dipole correction) then relaxed it for up to 12 steps, towards 0.12 eV/Å. Atoms tagged 0 stayed where the potentials put them, and those tagged 2 moved as one body. The undoped stacks' and crystalline oxides' values were calculated beforehand in the DFT code, with the same PAW files. A threshold shift is the vacuum step of a blank, which is the same stack with a layer of HfO₂, less this stack's.", "check_against_measurements": "This method missed its check: for six elements, differences between mean shifts were 0.32 V off, where 0.25 was allowed and predicting no change gives 0.44. That supports a large change's direction, and not its size. The other quantities are unchecked. Measured with Sr alone, in other stacks: the most negative of five caps of unknown dose (Kirsch et al., Applied Physics Letters, 2008), whose shifts were 0.25 to 0.6 V in size (Sivasubramani et al., VLSI Symposium 2007).", "limits": "There is no silicon channel, gate metal or fixed charge, and the layer was put at the interface by hand. The potentials have no explicit long-range electrostatics. PET-MAD's energies favour large dipoles more than r²SCAN's do, so it probably exaggerates differences between layers. The slab's free faces can set its gap. The melt's height is fixed by an assumed volume for each oxide, which the added thickness mostly repeats.", "note": "This is one small glass. Its step scatters from glass to glass by 0.6 to 1.2 V, depending on the layer, so only the mean of many is a prediction. A state's shares are as the DFT code divides it among the atoms, and another division would give other shares.", "zero_of_the_shifts": "The blank only adds HfO₂ to HfO₂, which should shift nothing, yet its vacuum step lies 0.26 ± 0.05 V from that of the stack with no layer, for an unknown cause. So the zero of these shifts is unsure by about that much, and those from the blank were mostly more negative than the measured ones.", "threshold_shift_of_all_cells_V": {"mean": -0.717, "standard_error": 0.08, "cells": 128, "mean_from_the_stack_with_no_layer": -0.452}, "r2SCAN": {"vacuum_step_hafnia_less_silica_eV": -0.793, "slab_gap_eV": 4.088, "highest_filled_state_shares": {"O": 0.94, "Si": 0.0, "Hf": 0.05, "Sr": 0.0, "Mg": 0.0}, "lowest_empty_state_shares": {"O": 0.4, "Si": 0.0, "Hf": 0.6, "Sr": 0.0, "Mg": 0.0}, "threshold_shift_V": -0.474, "largest_force_left_eV_per_angstrom": 0.089, "dopants": {"Mg": {"effective_coordination_number": 3.87, "oxygen_bond_angstrom": 1.972, "share_of_its_oxygens_on_Si": 0.64, "share_of_its_oxygens_on_Hf": 0.43}, "Sr": {"effective_coordination_number": 5.23, "oxygen_bond_angstrom": 2.543, "share_of_its_oxygens_on_Si": 0.32, "share_of_its_oxygens_on_Hf": 0.74}}, "Si_O_Si_bridges": 42, "oxygens_on_one_Si": 12, "O_O_bonds": 0}, "structure_from_the_learned_potentials": {"cell_angstrom": [10.5, 10.5, 29.0], "elements": "O O Si O O O O O O Si Si O Si Si Si O O O Si O O O Si O O O Si Si O O Si O O O Si O Si O O Si O O O O O Si O Si O Si Si O O Si Si Si O O O O O Si O O O O Si Si O O O O Hf O O Hf Hf O O Hf O O O Hf O O O O O O O O O Hf O O O Hf Hf O O Hf O Hf O O Hf O Hf O Hf O O O Hf O Hf Hf O O O O O Hf Hf O Hf Hf Hf Hf O O O O O O Hf O O O O Hf O O O O O Sr O Mg O O Sr O Sr Mg Mg Sr O Mg", "tags": "0111101110000010111110111110000101101110001000100110001101101110110101012112212111112221121122221122211112222121211112222211211211111122112222221111111111111111", "positions_angstrom": [[4.499, 5.243, 8.274], [1.824, 2.362, 10.046], [4.258, 3.318, 14.873], [7.164, 10.367, 17.777], [6.839, 4.518, 12.586], [5.368, 9.921, 8.104], [0.696, 7.931, 14.413], [7.88, 2.359, 10.808], [8.451, 8.092, 10.158], [0.792, 3.009, 8.925], [7.914, 2.068, 6.65], [8.447, 5.785, 8.784], [2.76, 0.124, 5.91], [0.438, 2.083, 6.14], [9.088, 6.614, 9.983], [2.792, 8.955, 5.496], [2.703, 5.974, 10.103], [8.752, 5.92, 11.408], [1.461, 6.619, 10.892], [0.192, 6.684, 9.871], [2.161, 0.244, 11.875], [0.823, 3.657, 5.755], [8.384, 4.937, 12.644], [5.82, 1.046, 10.089], [9.096, 8.629, 12.769], [9.361, 3.643, 12.49], [1.51, 1.742, 11.551], [3.788, 9.513, 8.297], [1.086, 4.467, 8.206], [6.609, 2.054, 5.645], [2.963, 7.455, 6.327], [5.034, 7.122, 10.244], [4.731, 3.863, 6.02], [6.241, 1.421, 12.684], [4.263, 5.728, 9.79], [4.02, 1.155, 5.491], [5.272, 4.799, 12.374], [1.713, 8.198, 11.281], [6.641, 8.205, 12.136], [8.201, 5.135, 7.327], [9.337, 1.757, 5.897], [6.716, 5.608, 6.758], [10.368, 1.409, 11.558], [8.079, 3.522, 7.354], [2.84, 0.066, 7.529], [6.01, 0.874, 8.52], [4.302, 1.694, 14.909], [5.057, 2.26, 6.178], [9.622, 5.495, 6.556], [9.396, 2.658, 11.169], [6.888, 1.172, 11.298], [3.342, 8.028, 7.804], [1.396, 0.926, 5.45], [5.08, 5.308, 6.745], [2.818, 9.38, 11.287], [7.768, 0.299, 16.256], [7.493, 1.018, 7.841], [4.085, 8.815, 12.163], [4.436, 3.873, 13.348], [1.676, 6.366, 6.344], [4.829, 4.606, 10.829], [5.162, 7.672, 11.773], [9.98, 3.347, 9.824], [4.261, 6.503, 5.947], [3.395, 9.666, 9.837], [8.721, 5.805, 13.943], [0.707, 5.04, 6.694], [8.07, 8.837, 11.565], [0.707, 1.94, 7.722], [1.777, 2.704, 12.761], [5.08, 1.998, 7.79], [7.839, 10.362, 11.208], [9.053, 4.662, 22.011], [5.578, 10.258, 19.969], [2.123, 6.816, 16.767], [3.802, 2.075, 23.117], [7.302, 2.076, 23.119], [8.85, 10.027, 19.718], [5.551, 6.024, 23.492], [5.59, 8.948, 18.478], [2.366, 10.036, 19.545], [8.93, 7.581, 16.263], [8.934, 7.322, 19.498], [8.789, 8.686, 17.98], [0.298, 8.798, 21.735], [9.054, 3.22, 23.541], [3.801, 8.798, 21.732], [5.809, 2.18, 19.134], [3.716, 5.003, 17.928], [3.806, 6.076, 21.533], [4.172, 7.696, 17.865], [0.137, 5.461, 17.835], [7.296, 8.797, 21.734], [9.046, 9.91, 22.018], [7.3, 6.078, 21.533], [9.047, 0.776, 23.491], [1.751, 4.883, 19.862], [0.336, 6.575, 19.488], [5.549, 9.914, 22.022], [7.306, 3.548, 21.725], [2.051, 3.217, 23.535], [1.945, 4.622, 16.913], [5.481, 4.863, 19.847], [5.315, 3.749, 17.931], [9.254, 4.816, 19.958], [0.302, 6.078, 21.532], [5.554, 4.664, 22.01], [5.55, 0.779, 23.498], [0.298, 7.321, 23.121], [9.308, 10.332, 16.495], [3.8, 7.322, 23.121], [7.027, 7.673, 17.847], [9.046, 8.466, 23.546], [9.084, 2.228, 19.044], [0.343, 3.424, 19.409], [2.186, 7.424, 19.558], [7.248, 6.117, 19.362], [0.3, 2.075, 23.115], [2.05, 6.022, 23.488], [3.804, 3.546, 21.723], [2.05, 0.775, 23.488], [0.298, 0.827, 21.532], [6.888, 9.942, 15.2], [7.494, 1.126, 19.508], [7.296, 7.322, 23.122], [0.322, 8.315, 18.006], [0.292, 6.935, 16.007], [2.05, 9.909, 22.016], [2.438, 8.736, 17.824], [3.893, 6.339, 19.449], [2.77, 3.884, 15.221], [0.747, 3.048, 17.455], [5.608, 7.409, 19.875], [0.536, 5.05, 15.305], [3.808, 0.827, 21.534], [2.05, 8.465, 23.544], [3.672, 1.145, 19.373], [3.674, 2.366, 17.704], [7.297, 0.828, 21.535], [0.302, 3.547, 21.721], [5.547, 8.469, 23.55], [2.054, 4.661, 22.01], [9.05, 6.024, 23.49], [5.552, 3.222, 23.536], [4.151, 10.237, 17.737], [7.121, 4.792, 17.854], [5.385, 3.891, 15.874], [0.376, 0.539, 18.466], [7.562, 1.834, 15.856], [6.118, 1.15, 14.484], [4.992, 6.385, 12.784], [1.877, 2.139, 19.722], [0.326, 10.179, 14.354], [1.085, 5.856, 12.263], [8.919, 3.864, 16.484], [3.348, 0.924, 16.389], [1.491, 4.381, 13.626], [7.121, 7.56, 14.732], [1.836, 10.167, 16.452], [10.165, 7.034, 13.06]]}, "structure_after_r2SCAN": {"cell_angstrom": [10.5, 10.5, 29.0], "elements": "O O Si O O O O O O Si Si O Si Si Si O O O Si O O O Si O O O Si Si O O Si O O O Si O Si O O Si O O O O O Si O Si O Si Si O O Si Si Si O O O O O Si O O O O Si Si O O O O Hf O O Hf Hf O O Hf O O O Hf O O O O O O O O O Hf O O O Hf Hf O O Hf O Hf O O Hf O Hf O Hf O O O Hf O Hf Hf O O O O O Hf Hf O Hf Hf Hf Hf O O O O O O Hf O O O O Hf O O O O O Sr O Mg O O Sr O Sr Mg Mg Sr O Mg", "tags": "0111101110000010111110111110000101101110001000100110001101101110110101012112212111112221121122221122211112222121211112222211211211111122112222221111111111111111", "positions_angstrom": [[4.499, 5.243, 8.274], [1.827, 2.353, 10.035], [4.269, 3.311, 14.855], [7.152, 10.386, 17.75], [6.872, 4.472, 12.638], [5.368, 9.921, 8.104], [0.73, 7.944, 14.406], [7.895, 2.363, 10.803], [8.511, 8.076, 10.155], [0.792, 3.009, 8.925], [7.914, 2.068, 6.65], [8.447, 5.785, 8.784], [2.76, 0.124, 5.91], [0.438, 2.083, 6.14], [9.11, 6.585, 9.99], [2.792, 8.955, 5.496], [2.736, 5.909, 10.135], [8.741, 5.886, 11.4], [1.484, 6.576, 10.892], [0.216, 6.616, 9.873], [2.162, 0.214, 11.86], [0.823, 3.657, 5.755], [8.41, 4.92, 12.659], [5.836, 1.044, 10.086], [9.114, 8.621, 12.761], [9.388, 3.626, 12.497], [1.523, 1.722, 11.542], [3.788, 9.513, 8.297], [1.086, 4.467, 8.206], [6.609, 2.054, 5.645], [2.963, 7.455, 6.327], [5.041, 7.124, 10.226], [4.731, 3.863, 6.02], [6.274, 1.393, 12.671], [4.299, 5.71, 9.8], [4.02, 1.155, 5.491], [5.32, 4.784, 12.374], [1.74, 8.16, 11.244], [6.664, 8.226, 12.095], [8.201, 5.135, 7.327], [9.337, 1.757, 5.897], [6.716, 5.608, 6.758], [10.381, 1.401, 11.537], [8.079, 3.522, 7.354], [2.84, 0.066, 7.529], [6.01, 0.874, 8.52], [4.316, 1.688, 14.881], [5.057, 2.26, 6.178], [9.622, 5.495, 6.556], [9.411, 2.652, 11.168], [6.918, 1.16, 11.283], [3.342, 8.028, 7.804], [1.396, 0.926, 5.45], [5.08, 5.308, 6.745], [2.829, 9.354, 11.278], [7.782, 0.319, 16.25], [7.493, 1.018, 7.841], [4.096, 8.794, 12.157], [4.441, 3.88, 13.331], [1.676, 6.366, 6.344], [4.921, 4.598, 10.815], [5.192, 7.668, 11.756], [9.986, 3.352, 9.822], [4.261, 6.503, 5.947], [3.409, 9.667, 9.835], [8.753, 5.805, 13.942], [0.707, 5.04, 6.694], [8.106, 8.84, 11.544], [0.707, 1.94, 7.722], [1.792, 2.677, 12.76], [5.08, 1.998, 7.79], [7.878, 10.359, 11.156], [9.049, 4.671, 21.984], [5.581, 10.27, 19.947], [2.144, 6.821, 16.752], [3.797, 2.085, 23.09], [7.297, 2.086, 23.092], [8.839, 10.036, 19.688], [5.546, 6.034, 23.464], [5.594, 8.95, 18.47], [2.36, 10.045, 19.527], [8.954, 7.601, 16.234], [8.93, 7.334, 19.475], [8.79, 8.685, 17.959], [0.293, 8.808, 21.708], [9.05, 3.229, 23.514], [3.797, 8.807, 21.705], [5.806, 2.189, 19.117], [3.734, 5.013, 17.904], [3.801, 6.086, 21.506], [4.177, 7.702, 17.86], [0.146, 5.492, 17.797], [7.292, 8.806, 21.706], [9.042, 9.92, 21.991], [7.295, 6.087, 21.506], [9.043, 0.786, 23.464], [1.736, 4.89, 19.826], [0.335, 6.583, 19.469], [5.545, 9.924, 21.994], [7.302, 3.557, 21.698], [2.046, 3.227, 23.507], [1.965, 4.626, 16.905], [5.48, 4.87, 19.815], [5.324, 3.752, 17.914], [9.254, 4.832, 19.922], [0.298, 6.088, 21.504], [5.55, 4.674, 21.983], [5.546, 0.789, 23.47], [0.294, 7.33, 23.094], [9.319, 10.354, 16.498], [3.796, 7.332, 23.094], [7.027, 7.676, 17.817], [9.041, 8.475, 23.518], [9.075, 2.232, 19.045], [0.336, 3.424, 19.391], [2.186, 7.427, 19.541], [7.255, 6.121, 19.336], [0.296, 2.084, 23.088], [2.045, 6.032, 23.46], [3.8, 3.556, 21.696], [2.046, 0.785, 23.461], [0.293, 0.837, 21.505], [6.921, 9.949, 15.187], [7.486, 1.131, 19.491], [7.292, 7.331, 23.095], [0.326, 8.324, 17.992], [0.318, 6.943, 15.996], [2.045, 9.919, 21.989], [2.443, 8.74, 17.818], [3.897, 6.347, 19.423], [2.782, 3.869, 15.214], [0.739, 3.066, 17.436], [5.615, 7.418, 19.86], [0.569, 5.07, 15.277], [3.803, 0.837, 21.507], [2.045, 8.474, 23.517], [3.671, 1.154, 19.353], [3.679, 2.376, 17.676], [7.293, 0.837, 21.508], [0.298, 3.557, 21.694], [5.542, 8.478, 23.523], [2.049, 4.671, 21.983], [9.046, 6.034, 23.462], [5.548, 3.231, 23.509], [4.152, 10.24, 17.721], [7.13, 4.799, 17.831], [5.402, 3.883, 15.847], [0.367, 0.545, 18.472], [7.577, 1.854, 15.85], [6.144, 1.156, 14.475], [5.049, 6.377, 12.76], [1.884, 2.146, 19.696], [0.344, 10.196, 14.393], [1.096, 5.839, 12.269], [8.926, 3.906, 16.456], [3.354, 0.924, 16.368], [1.518, 4.366, 13.619], [7.142, 7.567, 14.743], [1.828, 10.176, 16.441], [10.195, 7.038, 13.072]]}, "run_times": ["melt and quench of 2 cells with the learned potential PET-MAD, 64 runs (160 atoms): 1,977 to 6,755 s each on 4 vCPUs (AMD EPYC, Intel Xeon).", "r²SCAN relaxation, 128 runs (160 atoms): 87 to 1,146 s each on 16 vCPUs (AMD EPYC, Intel Xeon).", "HSE06 single point, 4 runs (160 atoms): 406 to 487 s each on 16 vCPUs (AMD EPYC)."]}